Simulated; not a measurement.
{"series": "A molecule breaks one of a surface atom's bonds (the etchant: HF; the surface: β-Si₃N₄(0001) with 6.0 NH₂ and 6.0 NH per nm²; the site: 1; the bond: to *NH (a back bond); the atom's end groups: F; the atom's bonds to the solid: 3; the strain, in %: -4)", "what_changes": "the proton's relay", "about": "These values are gathered from the members' own records, and the series may have further members that aren't given here. A pair of members is compared in the methods that have both. The methods disagree on it if two put it in opposite orders, each by more than any stated margin, and it's otherwise too close to tell if one is within that margin. Signs are counted likewise. A percentage is null where the mean size is within the margin. Agreement between methods doesn't show that they're right.", "quantities": [{"quantity": "the barrier from the lowest earlier minimum on the surface to the saddle, in eV", "methods_and_checks": ["Plane-wave PAW DFT on slabs in VASP 6.6.1, with no zero-point terms. A learned potential proposed the structures, r²SCAN+rVV10 converged them, and any other method is a single point on those. Where 17 saddles from the same search were set against experiments, mostly for small molecules on silicon and metals, r²SCAN+rVV10's energy from the gas was off by 0.38 eV on average (70% of their mean size), and too low in 16. Against seven measured activation energies of eliminations from silanes, halodisilanes and germanes in the gas, r²SCAN+rVV10 with zero-point terms was off by 0.18 eV on average (8%), and missed our mark on the changes between like reactions (0.28 eV off, or about 100% of their mean size). On those molecules ωB97M-V (7%) and CCSD(T) (5%) met our marks. The highest step of one atom's removal didn't predict the measured activation energies of eight whole etches of Si and SiO₂, and missed our mark. Three of those, all by halogens or their atoms, had a stage for which no path to a stable product was found, and the other five were off by 0.8 eV on average (about 80%). These checks, and any counts of repeated searches, are from calculations in our DFT code, another code. The quickest 26 of 28 steps that were searched afresh in both codes had the same sort of outcome, though in one a search found only a part of the path. Their r²SCAN+rVV10 barriers and other energies differed by a mean 0.018 eV (under 2%), and by at most 0.05 eV but for two reaction energies (0.13 and 0.28 eV), whose searches probably found different products. The other 2 weren't compared. RPBE has no dispersion term, so can put a state that dispersion binds, as it does a large adsorbed molecule, far too high. The methods' agreement is therefore also counted without it. A value “on a cluster” is a hybrid's on the slab, corrected to the named method on a cluster that is cut from it, and so isn't independent of that hybrid's."], "members": [{"member": "H₂O", "note": "Its own record lists a doubt. The bond may stay as a dative one, so this is an addition across it.", "r²SCAN+rVV10": 1.45, "CCSD(T) on a cluster": 1.75, "HSE06-D3(BJ)": 1.55, "rev-vdW-DF2": 1.44, "RPBE": 1.6, "ωB97M-V on a cluster": 1.68}, {"member": "none", "note": "Its own record lists a doubt. The bond may stay as a dative one, so this is an addition across it. The path's start lies 0.90 eV above the adsorbed complex. No path up to it was converged, so a higher saddle may lie there.", "r²SCAN+rVV10": 1.55, "CCSD(T) on a cluster": 1.78, "HSE06-D3(BJ)": 1.68, "rev-vdW-DF2": 1.53, "RPBE": 1.76, "ωB97M-V on a cluster": 1.67}], "agreement": {"margin": 0.03, "all methods but CCSD(T) on a cluster and RPBE and ωB97M-V on a cluster": {"on_each_member's_sign": {"agree": 2, "disagree": 0}, "on_each_pair's_order": {"agree": 1, "disagree": 0}}, "all methods": {"on_each_member's_sign": {"agree": 2, "disagree": 0}, "on_each_pair's_order": {"agree": 0, "disagree": 0, "too_close_to_tell": 1}}, "HSE06-D3(BJ) against r²SCAN+rVV10": {"on_each_member's_sign": {"agree": 2, "disagree": 0}, "on_each_pair's_order": {"agree": 1, "disagree": 0}, "mean_difference": 0.115, "mean_absolute_difference_as_percent_of_the_mean_size": 7.7, "mean_absolute_difference_in_changes_between_members_as_percent_of_their_mean_size": 30.0}, "rev-vdW-DF2 against r²SCAN+rVV10": {"on_each_member's_sign": {"agree": 2, "disagree": 0}, "on_each_pair's_order": {"agree": 1, "disagree": 0}, "mean_difference": -0.015, "mean_absolute_difference_as_percent_of_the_mean_size": 1.0, "mean_absolute_difference_in_changes_between_members_as_percent_of_their_mean_size": 10.0}, "CCSD(T) on a cluster against r²SCAN+rVV10": {"on_each_member's_sign": {"agree": 2, "disagree": 0}, "on_each_pair's_order": {"agree": 0, "disagree": 0, "too_close_to_tell": 1}, "mean_difference": 0.265, "mean_absolute_difference_as_percent_of_the_mean_size": 17.7, "mean_absolute_difference_in_changes_between_members_as_percent_of_their_mean_size": 70.0}, "RPBE against r²SCAN+rVV10": {"on_each_member's_sign": {"agree": 2, "disagree": 0}, "on_each_pair's_order": {"agree": 1, "disagree": 0}, "mean_difference": 0.18, "mean_absolute_difference_as_percent_of_the_mean_size": 12.0, "mean_absolute_difference_in_changes_between_members_as_percent_of_their_mean_size": 60.0}, "ωB97M-V on a cluster against r²SCAN+rVV10": {"on_each_member's_sign": {"agree": 2, "disagree": 0}, "on_each_pair's_order": {"agree": 0, "disagree": 0, "too_close_to_tell": 1}, "mean_difference": 0.175, "mean_absolute_difference_as_percent_of_the_mean_size": 11.7, "mean_absolute_difference_in_changes_between_members_as_percent_of_their_mean_size": 110.0}}}, {"quantity": "the largest rise on the whole way from the reactants to the products, any desorption included, in eV", "methods_and_checks": ["Plane-wave PAW DFT on slabs in VASP 6.6.1, with no zero-point terms. A learned potential proposed the structures, r²SCAN+rVV10 converged them, and any other method is a single point on those. Where 17 saddles from the same search were set against experiments, mostly for small molecules on silicon and metals, r²SCAN+rVV10's energy from the gas was off by 0.38 eV on average (70% of their mean size), and too low in 16. Against seven measured activation energies of eliminations from silanes, halodisilanes and germanes in the gas, r²SCAN+rVV10 with zero-point terms was off by 0.18 eV on average (8%), and missed our mark on the changes between like reactions (0.28 eV off, or about 100% of their mean size). On those molecules ωB97M-V (7%) and CCSD(T) (5%) met our marks. The highest step of one atom's removal didn't predict the measured activation energies of eight whole etches of Si and SiO₂, and missed our mark. Three of those, all by halogens or their atoms, had a stage for which no path to a stable product was found, and the other five were off by 0.8 eV on average (about 80%). These checks, and any counts of repeated searches, are from calculations in our DFT code, another code. The quickest 26 of 28 steps that were searched afresh in both codes had the same sort of outcome, though in one a search found only a part of the path. Their r²SCAN+rVV10 barriers and other energies differed by a mean 0.018 eV (under 2%), and by at most 0.05 eV but for two reaction energies (0.13 and 0.28 eV), whose searches probably found different products. The other 2 weren't compared. RPBE has no dispersion term, so can put a state that dispersion binds, as it does a large adsorbed molecule, far too high. The methods' agreement is therefore also counted without it. A value “on a cluster” is a hybrid's on the slab, corrected to the named method on a cluster that is cut from it, and so isn't independent of that hybrid's."], "members": [{"member": "H₂O", "note": "Its own record lists a doubt. The bond may stay as a dative one, so this is an addition across it. It includes the relay's own desorption.", "r²SCAN+rVV10": 1.68, "CCSD(T) on a cluster": 1.77, "HSE06-D3(BJ)": 1.72, "rev-vdW-DF2": 1.64, "RPBE": 1.6, "ωB97M-V on a cluster": 1.74}, {"member": "none", "note": "Its own record lists a doubt. The bond may stay as a dative one, so this is an addition across it.", "r²SCAN+rVV10": 1.55, "CCSD(T) on a cluster": 1.78, "HSE06-D3(BJ)": 1.68, "rev-vdW-DF2": 1.53, "RPBE": 1.76, "ωB97M-V on a cluster": 1.67}], "agreement": {"margin": 0.03, "all methods but CCSD(T) on a cluster and RPBE and ωB97M-V on a cluster": {"on_each_member's_sign": {"agree": 2, "disagree": 0}, "on_each_pair's_order": {"agree": 1, "disagree": 0}}, "all methods": {"on_each_member's_sign": {"agree": 2, "disagree": 0}, "on_each_pair's_order": {"agree": 0, "disagree": 1}}, "HSE06-D3(BJ) against r²SCAN+rVV10": {"on_each_member's_sign": {"agree": 2, "disagree": 0}, "on_each_pair's_order": {"agree": 1, "disagree": 0}, "mean_difference": 0.085, "mean_absolute_difference_as_percent_of_the_mean_size": 5.3, "mean_absolute_difference_in_changes_between_members_as_percent_of_their_mean_size": 69.2}, "rev-vdW-DF2 against r²SCAN+rVV10": {"on_each_member's_sign": {"agree": 2, "disagree": 0}, "on_each_pair's_order": {"agree": 1, "disagree": 0}, "mean_difference": -0.03, "mean_absolute_difference_as_percent_of_the_mean_size": 1.9, "mean_absolute_difference_in_changes_between_members_as_percent_of_their_mean_size": 15.4}, "CCSD(T) on a cluster against r²SCAN+rVV10": {"on_each_member's_sign": {"agree": 2, "disagree": 0}, "on_each_pair's_order": {"agree": 0, "disagree": 0, "too_close_to_tell": 1}, "mean_difference": 0.16, "mean_absolute_difference_as_percent_of_the_mean_size": 9.9, "mean_absolute_difference_in_changes_between_members_as_percent_of_their_mean_size": 107.7}, "RPBE against r²SCAN+rVV10": {"on_each_member's_sign": {"agree": 2, "disagree": 0}, "on_each_pair's_order": {"agree": 0, "disagree": 1}, "mean_difference": 0.065, "mean_absolute_difference_as_percent_of_the_mean_size": 9.0, "mean_absolute_difference_in_changes_between_members_as_percent_of_their_mean_size": 223.1}, "ωB97M-V on a cluster against r²SCAN+rVV10": {"on_each_member's_sign": {"agree": 2, "disagree": 0}, "on_each_pair's_order": {"agree": 1, "disagree": 0}, "mean_difference": 0.09, "mean_absolute_difference_as_percent_of_the_mean_size": 5.6, "mean_absolute_difference_in_changes_between_members_as_percent_of_their_mean_size": 46.2}}}, {"quantity": "the saddle's energy from the gas, in eV", "methods_and_checks": ["Plane-wave PAW DFT on slabs in VASP 6.6.1, with no zero-point terms. A learned potential proposed the structures, r²SCAN+rVV10 converged them, and any other method is a single point on those. Where 17 saddles from the same search were set against experiments, mostly for small molecules on silicon and metals, r²SCAN+rVV10's energy from the gas was off by 0.38 eV on average (70% of their mean size), and too low in 16. Against seven measured activation energies of eliminations from silanes, halodisilanes and germanes in the gas, r²SCAN+rVV10 with zero-point terms was off by 0.18 eV on average (8%), and missed our mark on the changes between like reactions (0.28 eV off, or about 100% of their mean size). On those molecules ωB97M-V (7%) and CCSD(T) (5%) met our marks. The highest step of one atom's removal didn't predict the measured activation energies of eight whole etches of Si and SiO₂, and missed our mark. Three of those, all by halogens or their atoms, had a stage for which no path to a stable product was found, and the other five were off by 0.8 eV on average (about 80%). These checks, and any counts of repeated searches, are from calculations in our DFT code, another code. The quickest 26 of 28 steps that were searched afresh in both codes had the same sort of outcome, though in one a search found only a part of the path. Their r²SCAN+rVV10 barriers and other energies differed by a mean 0.018 eV (under 2%), and by at most 0.05 eV but for two reaction energies (0.13 and 0.28 eV), whose searches probably found different products. The other 2 weren't compared. RPBE has no dispersion term, so can put a state that dispersion binds, as it does a large adsorbed molecule, far too high. The methods' agreement is therefore also counted without it. A value “on a cluster” is a hybrid's on the slab, corrected to the named method on a cluster that is cut from it, and so isn't independent of that hybrid's."], "members": [{"member": "H₂O", "note": "Its own record lists a doubt. The bond may stay as a dative one, so this is an addition across it.", "r²SCAN+rVV10": -0.01, "CCSD(T) on a cluster": 0.42, "HSE06-D3(BJ)": 0.21, "rev-vdW-DF2": 0.1, "RPBE": 0.99, "ωB97M-V on a cluster": 0.33}, {"member": "none", "note": "Its own record lists a doubt. The bond may stay as a dative one, so this is an addition across it.", "r²SCAN+rVV10": 0.67, "CCSD(T) on a cluster": 0.96, "HSE06-D3(BJ)": 0.85, "rev-vdW-DF2": 0.7, "RPBE": 1.23, "ωB97M-V on a cluster": 0.82}], "agreement": {"margin": 0.03, "all methods but CCSD(T) on a cluster and RPBE and ωB97M-V on a cluster": {"on_each_member's_sign": {"agree": 1, "disagree": 0, "too_close_to_tell": 1}, "on_each_pair's_order": {"agree": 1, "disagree": 0}}, "all methods": {"on_each_member's_sign": {"agree": 1, "disagree": 0, "too_close_to_tell": 1}, "on_each_pair's_order": {"agree": 1, "disagree": 0}}, "HSE06-D3(BJ) against r²SCAN+rVV10": {"on_each_member's_sign": {"agree": 1, "disagree": 0, "too_close_to_tell": 1}, "on_each_pair's_order": {"agree": 1, "disagree": 0}, "mean_difference": 0.2, "mean_absolute_difference_as_percent_of_the_mean_size": 58.8, "mean_absolute_difference_in_changes_between_members_as_percent_of_their_mean_size": 5.9}, "rev-vdW-DF2 against r²SCAN+rVV10": {"on_each_member's_sign": {"agree": 1, "disagree": 0, "too_close_to_tell": 1}, "on_each_pair's_order": {"agree": 1, "disagree": 0}, "mean_difference": 0.07, "mean_absolute_difference_as_percent_of_the_mean_size": 20.6, "mean_absolute_difference_in_changes_between_members_as_percent_of_their_mean_size": 11.8}, "CCSD(T) on a cluster against r²SCAN+rVV10": {"on_each_member's_sign": {"agree": 1, "disagree": 0, "too_close_to_tell": 1}, "on_each_pair's_order": {"agree": 1, "disagree": 0}, "mean_difference": 0.36, "mean_absolute_difference_as_percent_of_the_mean_size": 105.9, "mean_absolute_difference_in_changes_between_members_as_percent_of_their_mean_size": 20.6}, "RPBE against r²SCAN+rVV10": {"on_each_member's_sign": {"agree": 1, "disagree": 0, "too_close_to_tell": 1}, "on_each_pair's_order": {"agree": 1, "disagree": 0}, "mean_difference": 0.78, "mean_absolute_difference_as_percent_of_the_mean_size": 229.4, "mean_absolute_difference_in_changes_between_members_as_percent_of_their_mean_size": 64.7}, "ωB97M-V on a cluster against r²SCAN+rVV10": {"on_each_member's_sign": {"agree": 1, "disagree": 0, "too_close_to_tell": 1}, "on_each_pair's_order": {"agree": 1, "disagree": 0}, "mean_difference": 0.245, "mean_absolute_difference_as_percent_of_the_mean_size": 72.1, "mean_absolute_difference_in_changes_between_members_as_percent_of_their_mean_size": 27.9}}}, {"quantity": "the adsorption energy, in eV", "methods_and_checks": ["Plane-wave PAW DFT on slabs in VASP 6.6.1, with no zero-point terms. A learned potential proposed the structures, r²SCAN+rVV10 converged them, and any other method is a single point on those. Where 17 saddles from the same search were set against experiments, mostly for small molecules on silicon and metals, r²SCAN+rVV10's energy from the gas was off by 0.38 eV on average (70% of their mean size), and too low in 16. Against seven measured activation energies of eliminations from silanes, halodisilanes and germanes in the gas, r²SCAN+rVV10 with zero-point terms was off by 0.18 eV on average (8%), and missed our mark on the changes between like reactions (0.28 eV off, or about 100% of their mean size). On those molecules ωB97M-V (7%) and CCSD(T) (5%) met our marks. The highest step of one atom's removal didn't predict the measured activation energies of eight whole etches of Si and SiO₂, and missed our mark. Three of those, all by halogens or their atoms, had a stage for which no path to a stable product was found, and the other five were off by 0.8 eV on average (about 80%). These checks, and any counts of repeated searches, are from calculations in our DFT code, another code. The quickest 26 of 28 steps that were searched afresh in both codes had the same sort of outcome, though in one a search found only a part of the path. Their r²SCAN+rVV10 barriers and other energies differed by a mean 0.018 eV (under 2%), and by at most 0.05 eV but for two reaction energies (0.13 and 0.28 eV), whose searches probably found different products. The other 2 weren't compared. RPBE has no dispersion term, so can put a state that dispersion binds, as it does a large adsorbed molecule, far too high. The methods' agreement is therefore also counted without it. A value “on a cluster” is a hybrid's on the slab, corrected to the named method on a cluster that is cut from it, and so isn't independent of that hybrid's."], "members": [{"member": "H₂O", "note": "Its own record lists a doubt. The bond may stay as a dative one, so this is an addition across it.", "r²SCAN+rVV10": -1.47, "CCSD(T) on a cluster": -1.33, "HSE06-D3(BJ)": -1.34, "rev-vdW-DF2": -1.34, "RPBE": -0.62, "ωB97M-V on a cluster": -1.36}, {"member": "none", "note": "Its own record lists a doubt. The bond may stay as a dative one, so this is an addition across it.", "r²SCAN+rVV10": -0.88, "CCSD(T) on a cluster": -0.83, "HSE06-D3(BJ)": -0.83, "rev-vdW-DF2": -0.83, "RPBE": -0.53, "ωB97M-V on a cluster": -0.85}], "agreement": {"margin": 0.03, "all methods but CCSD(T) on a cluster and RPBE and ωB97M-V on a cluster": {"on_each_member's_sign": {"agree": 2, "disagree": 0}, "on_each_pair's_order": {"agree": 1, "disagree": 0}}, "all methods": {"on_each_member's_sign": {"agree": 2, "disagree": 0}, "on_each_pair's_order": {"agree": 1, "disagree": 0}}, "HSE06-D3(BJ) against r²SCAN+rVV10": {"on_each_member's_sign": {"agree": 2, "disagree": 0}, "on_each_pair's_order": {"agree": 1, "disagree": 0}, "mean_difference": 0.09, "mean_absolute_difference_as_percent_of_the_mean_size": 7.7, "mean_absolute_difference_in_changes_between_members_as_percent_of_their_mean_size": 13.6}, "rev-vdW-DF2 against r²SCAN+rVV10": {"on_each_member's_sign": {"agree": 2, "disagree": 0}, "on_each_pair's_order": {"agree": 1, "disagree": 0}, "mean_difference": 0.09, "mean_absolute_difference_as_percent_of_the_mean_size": 7.7, "mean_absolute_difference_in_changes_between_members_as_percent_of_their_mean_size": 13.6}, "CCSD(T) on a cluster against r²SCAN+rVV10": {"on_each_member's_sign": {"agree": 2, "disagree": 0}, "on_each_pair's_order": {"agree": 1, "disagree": 0}, "mean_difference": 0.095, "mean_absolute_difference_as_percent_of_the_mean_size": 8.1, "mean_absolute_difference_in_changes_between_members_as_percent_of_their_mean_size": 15.3}, "RPBE against r²SCAN+rVV10": {"on_each_member's_sign": {"agree": 2, "disagree": 0}, "on_each_pair's_order": {"agree": 1, "disagree": 0}, "mean_difference": 0.6, "mean_absolute_difference_as_percent_of_the_mean_size": 51.1, "mean_absolute_difference_in_changes_between_members_as_percent_of_their_mean_size": 84.7}, "ωB97M-V on a cluster against r²SCAN+rVV10": {"on_each_member's_sign": {"agree": 2, "disagree": 0}, "on_each_pair's_order": {"agree": 1, "disagree": 0}, "mean_difference": 0.07, "mean_absolute_difference_as_percent_of_the_mean_size": 6.0, "mean_absolute_difference_in_changes_between_members_as_percent_of_their_mean_size": 13.6}}}, {"quantity": "the reaction energy, in eV", "methods_and_checks": ["Plane-wave PAW DFT on slabs in VASP 6.6.1, with no zero-point terms. A learned potential proposed the structures, r²SCAN+rVV10 converged them, and any other method is a single point on those. Where 17 saddles from the same search were set against experiments, mostly for small molecules on silicon and metals, r²SCAN+rVV10's energy from the gas was off by 0.38 eV on average (70% of their mean size), and too low in 16. Against seven measured activation energies of eliminations from silanes, halodisilanes and germanes in the gas, r²SCAN+rVV10 with zero-point terms was off by 0.18 eV on average (8%), and missed our mark on the changes between like reactions (0.28 eV off, or about 100% of their mean size). On those molecules ωB97M-V (7%) and CCSD(T) (5%) met our marks. The highest step of one atom's removal didn't predict the measured activation energies of eight whole etches of Si and SiO₂, and missed our mark. Three of those, all by halogens or their atoms, had a stage for which no path to a stable product was found, and the other five were off by 0.8 eV on average (about 80%). These checks, and any counts of repeated searches, are from calculations in our DFT code, another code. The quickest 26 of 28 steps that were searched afresh in both codes had the same sort of outcome, though in one a search found only a part of the path. Their r²SCAN+rVV10 barriers and other energies differed by a mean 0.018 eV (under 2%), and by at most 0.05 eV but for two reaction energies (0.13 and 0.28 eV), whose searches probably found different products. The other 2 weren't compared. RPBE has no dispersion term, so can put a state that dispersion binds, as it does a large adsorbed molecule, far too high. The methods' agreement is therefore also counted without it. A value “on a cluster” is a hybrid's on the slab, corrected to the named method on a cluster that is cut from it, and so isn't independent of that hybrid's. A relay comes back unchanged, so it can't change this energy. Any differences here only show which forms of the surface and the product each case's search found."], "members": [{"member": "H₂O", "note": "Its own record lists a doubt. The bond may stay as a dative one, so this is an addition across it.", "r²SCAN+rVV10": 0.22, "CCSD(T) on a cluster": 0.45, "HSE06-D3(BJ)": 0.38, "rev-vdW-DF2": 0.3, "RPBE": 0.87, "ωB97M-V on a cluster": 0.38}, {"member": "none", "note": "Its own record lists a doubt. The bond may stay as a dative one, so this is an addition across it. It's to the lowest product found. The path's own is +0.26 eV in r²SCAN+rVV10.", "r²SCAN+rVV10": 0.22, "HSE06-D3(BJ)": 0.38, "rev-vdW-DF2": 0.3, "RPBE": 0.86}], "agreement": {"margin": 0.03, "all methods but CCSD(T) on a cluster and RPBE and ωB97M-V on a cluster": {"on_each_member's_sign": {"agree": 2, "disagree": 0}, "on_each_pair's_order": {"agree": 0, "disagree": 0, "too_close_to_tell": 1}}, "all methods": {"on_each_member's_sign": {"agree": 2, "disagree": 0}, "on_each_pair's_order": {"agree": 0, "disagree": 0, "too_close_to_tell": 1}}, "HSE06-D3(BJ) against r²SCAN+rVV10": {"on_each_member's_sign": {"agree": 2, "disagree": 0}, "on_each_pair's_order": {"agree": 0, "disagree": 0, "too_close_to_tell": 1}, "mean_difference": 0.16, "mean_absolute_difference_as_percent_of_the_mean_size": 72.7, "mean_absolute_difference_in_changes_between_members_as_percent_of_their_mean_size": null}, "rev-vdW-DF2 against r²SCAN+rVV10": {"on_each_member's_sign": {"agree": 2, "disagree": 0}, "on_each_pair's_order": {"agree": 0, "disagree": 0, "too_close_to_tell": 1}, "mean_difference": 0.08, "mean_absolute_difference_as_percent_of_the_mean_size": 36.4, "mean_absolute_difference_in_changes_between_members_as_percent_of_their_mean_size": null}, "RPBE against r²SCAN+rVV10": {"on_each_member's_sign": {"agree": 2, "disagree": 0}, "on_each_pair's_order": {"agree": 0, "disagree": 0, "too_close_to_tell": 1}, "mean_difference": 0.645, "mean_absolute_difference_as_percent_of_the_mean_size": 293.2, "mean_absolute_difference_in_changes_between_members_as_percent_of_their_mean_size": null}}}]}